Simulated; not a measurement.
{"subject": "Segregation of Zn in place of Rh to the Σ5 (310)[001] symmetric tilt boundary of RhAl (CsCl type)", "series": ["Guests in place of Rh at the Σ5 (310)[001] symmetric tilt boundary of RhAl (CsCl type), in which the guest changes", "Zn in place of Rh at the grain boundaries of RhAl (CsCl type), in which the boundary changes"], "method": "Plane-wave PAW r²SCAN, at a cutoff of 450 eV, with no spin–orbit coupling, zero-point energy or entropy. The periodic cell has 156 sites and one guest for every 0.84 nm² of the boundary, 8.9 Å from its images. Its size is fixed, and its second boundary, whose atoms are held, is 12.7 Å away. The learned potential PET-MAD proposed forms at the boundary from 34 starts. r²SCAN relaxed 4 of those forms, mostly the likeliest to be lowest. The perfect crystal, in a cell of 128 sites, was searched likewise. Throughout, the perfect crystal included, the guest replaces one Rh atom. It may prefer another sort of site, which isn't compared here. A guest beside a vacancy wasn't tried, and a large one may lie lower there. Relaxations ran to 0.015 eV/Å, looser than the program's default, on 5 k-points with a Gaussian smearing of 0.25 eV. Each energy is a single point on 27 k-points, at a smearing of 0.15 eV, with a search for lower electronic states, extrapolated to no smearing. In those the program solves a few k-points and interpolates to the rest, which isn't its default, and the search's trials take a coarser mesh. The other cells' meshes are about as dense. The other methods are such single points on r²SCAN's lowest structures, scaled to their own volume of RhAl: PBEsol (360 eV, lengths × 0.9977) and RPBE (360 eV, lengths × 1.0142). Neighbours are an element's atoms up to 1.25 times as far as its nearest. A Bader charge is left out where the program warned that the basins are ill-defined. A segregation energy is a form's energy less that of the guest's lowest form in the perfect crystal, so a negative one means that the boundary binds it. Whether the guest would dissolve or precipitate isn't tested.", "known_errors": "In our tests on 6 cases in conducting compounds, twice the area moved the lowest segregation energy by 0.03 eV on average (3% of the mean size, and at most 0.05 eV), and the change in the work of separation by 0.02 eV on average (2% of the mean size, and at most 0.03 eV). Harder searches on other potentials found a form over 0.05 eV lower, in the bulk or at the boundary, in 1 of 20 random cases, and on the faces in 1 of 20. The wider cells were of NiAl, RuAl and TiN, the searches were in those, ZrN and TaN, and neither had a silicide or an antisite.", "lab_check": "Too few measurements could be compared to pass or fail our segregation energies in conducting compounds. Against the only one, a loosely measured free energy in NiAl, r²SCAN bound the guest too strongly, by 438% of the measured size.", "clean_boundary": {"method": "r²SCAN", "crystal": "CsCl type", "sigma": 5, "disorientation_deg": 36.87, "energy_J_m2": 1.503, "excess_volume_A": 0.47, "work_of_separation_J_m2": 3.5, "roomiest_hole_radius_A": 2.24, "roomiest_hole_radius_in_the_bulk_A": 1.67, "repeat_in_coincidence_cells": 1, "found_by": "A search of 1,000 trials on interatomic potentials, ranked by the learned PET-MAD, varied the grains' slide, the boundary's number of atoms and its repeat, at the crystal's composition. r²SCAN relaxed the lowest candidates, and this is the lowest of those that ended soundly, or the simplest that ties with it."}, "in_the_perfect_crystal": [{"form": "in place of Rh", "r²SCAN": {"site_without_the_guest": {"neighbours": "8 Al at a mean 2.58 Å and 6 Rh at a mean 2.98 Å", "Voronoi_volume_A3": 13.2}, "guest_to_neighbours_A": {"Al": [2.61, 2.61, 2.61, 2.61, 2.61, 2.61, 2.61, 2.61], "Rh": [2.96, 2.96, 2.96, 2.96, 2.96, 2.96]}, "guest_Voronoi_volume_A3": 13.5, "largest_move_of_the_host_A": 0.03, "guest_Bader_charge_e": -0.51}}], "at_the_boundary": [{"form": "in place of Rh, 1.3 Å from the plane", "such_places_per_nm2": 7.13, "r²SCAN": {"site_without_the_guest": {"neighbours": "6 Al at a mean 2.56 Å and 5 Rh at a mean 2.87 Å", "Voronoi_volume_A3": 14.3}, "guest_to_neighbours_A": {"Rh": [2.45, 2.83, 2.89, 2.9, 2.9], "Al": [2.6, 2.6, 2.64, 2.64, 2.74, 2.74]}, "guest_Voronoi_volume_A3": 14.9, "largest_move_of_the_host_A": 0.11, "segregation_energy_eV": -1.63}}, {"form": "in place of Rh, on the plane (the roomiest site)", "such_places_per_nm2": 3.56, "r²SCAN": {"site_without_the_guest": {"neighbours": "8 Al at a mean 2.66 Å and 6 Rh at a mean 3.14 Å", "Voronoi_volume_A3": 15.0}, "guest_off_that_site_A": 0.65, "guest_to_neighbours_A": {"Al": [2.64, 2.64, 2.64, 2.64, 3.07, 3.07, 3.07, 3.08], "Rh": [2.69, 2.69, 2.94, 2.94]}, "guest_Voronoi_volume_A3": 16.3, "largest_move_of_the_host_A": 0.17, "guest_Bader_charge_e": -0.05, "segregation_energy_eV": -0.96}}, {"form": "in place of Rh, 2.1 Å from the plane", "such_places_per_nm2": 7.13, "r²SCAN": {"site_without_the_guest": {"neighbours": "8 Al at a mean 2.61 Å and 5 Rh at a mean 2.98 Å", "Voronoi_volume_A3": 13.9}, "guest_to_neighbours_A": {"Al": [2.64, 2.64, 2.66, 2.66, 2.71, 2.71, 2.77, 2.78], "Rh": [2.66, 2.9, 2.91, 3.04, 3.16]}, "guest_Voronoi_volume_A3": 14.8, "largest_move_of_the_host_A": 0.14, "guest_Bader_charge_e": -0.32, "segregation_energy_eV": -0.61}}, {"form": "in place of Rh, 3.1 Å from the plane (the tightest site)", "such_places_per_nm2": 7.13, "r²SCAN": {"site_without_the_guest": {"neighbours": "8 Al at a mean 2.58 Å and 6 Rh at a mean 3.01 Å", "Voronoi_volume_A3": 13.3}, "guest_to_neighbours_A": {"Al": [2.54, 2.54, 2.59, 2.59, 2.66, 2.66, 2.71, 2.71], "Rh": [2.77, 2.86, 2.93, 2.93, 3.11, 3.36]}, "guest_Voronoi_volume_A3": 13.7, "largest_move_of_the_host_A": 0.1, "segregation_energy_eV": -0.28}}], "lowest_form": {"segregation_energy_eV": {"r²SCAN": -1.63, "PBEsol": -1.58, "RPBE": -1.51}, "agreement": "The methods agree on the sign. In r²SCAN, PBEsol and RPBE the boundary binds the guest. They span 0.12 eV, or 7% of the largest."}, "cohesion": {"method": "The cell is parted at a weak cut, though not the weakest, by 13 Å of vacuum, with a dipole correction, and relaxed. The change in the work of separation is the guest's energy on the faces less that in its lowest form at the boundary (Rice and Wang's measure), so a positive one strengthens it and a negative one embrittles it. This is ideal brittle parting, with no plasticity, and it matters only as far as the guest gathers there. r²SCAN relaxed 1 of the potential's forms on the faces.", "lab_check": "Too few measurements could be compared to pass or fail our changes to cohesion in conducting compounds. r²SCAN had the right sign for 0 of 2 guests that mechanical tests find to strengthen NiAl's boundaries, or for 2 of 2 with the guest left where the cut finds it. No other compound was checked.", "with_the_guest_in_its_lowest_form_on_or_just_under_either_face": {"form": "0.8 Å beneath the outermost plane of a face that ends in Al, though open to the vacuum, with one Rh site left empty on the other face", "r²SCAN": {"site_without_the_guest": {"neighbours": "4 Al at a mean 2.46 Å and 3 Rh at a mean 2.92 Å"}, "guest_to_neighbours_A": {"Rh": [2.54, 2.54, 2.55, 2.55], "Al": [2.89, 2.91, 3.04]}, "largest_move_of_the_host_A": 0.11, "guest_Bader_charge_e": 0.3, "change_in_work_function_eV": -0.17, "segregation_energy_eV": -3.23}, "change_in_work_of_separation_eV_per_guest": {"r²SCAN": -1.6, "PBEsol": -1.7, "RPBE": -1.39}, "at_this_coverage": {"r²SCAN": {"J_m2": -0.3, "percent_of_the_clean_work": -8.7}}, "agreement": "The methods agree on the sign. In r²SCAN, PBEsol and RPBE it lowers the work of this parting, which may not be the easiest. They span 0.31 eV, or 18% of the largest."}, "with_the_guest_left_where_that_cut_finds_it": "the same form"}, "structure": {"about": "The lowest form at the boundary, relaxed in r²SCAN, in Å, from the guest outwards. The boundary is normal to z.", "cell": [[8.936, 0.0, 0.0], [0.0, 9.419, 0.0], [0.0, 0.0, 25.427]], "atoms": "Zn 0.00 0.00 0.00; Rh 0.00 0.01 2.45; Al -1.53 0.89 -1.90; Al 1.53 0.89 -1.90; Al -1.53 -2.01 -0.75; Al 1.54 -2.01 -0.75; Al -1.51 1.90 1.28; Al 1.51 1.90 1.28; Rh 0.00 2.70 -0.87; Rh 0.00 -1.02 -2.71; Rh -2.89 -0.03 -0.09; Rh 2.90 -0.04 -0.09; Rh 0.00 -3.05 1.20; Rh -2.97 0.01 2.50; Rh 2.98 0.01 2.50; Al -1.48 -1.91 3.15; Al 1.49 -1.91 3.15; Rh -2.97 2.75 -0.85; Rh 2.97 2.75 -0.85; Rh 0.00 1.79 -3.74; Rh 0.00 -3.79 -1.84; Rh -2.98 -1.05 -2.80; Rh 2.98 -1.05 -2.80; Rh 0.00 2.79 3.31; Rh -2.97 -3.04 1.22; Rh 2.98 -3.04 1.22; Al -1.48 0.88 4.26; Al 1.49 0.88 4.26; Al -1.49 3.67 -2.75; Al 1.49 3.67 -2.75; Al -1.48 4.63 -0.08; Al 1.48 4.64 -0.08; Al -1.49 -0.11 -4.66; Al 1.49 -0.11 -4.66; Al -4.47 0.84 -1.81; Al -4.47 -1.92 -0.70; Al -1.49 -2.90 -3.73; Al 1.49 -2.90 -3.73; Al -4.47 1.81 1.22; Rh -2.99 1.79 -3.75; Rh 2.99 1.79 -3.75; Rh -2.99 -3.82 -1.85; Rh 2.99 -3.82 -1.85; Rh -2.98 2.79 3.31; Rh 2.99 2.79 3.31; Rh 0.00 -1.03 5.22; Al -1.50 4.68 2.53; Al 1.50 4.68 2.53; Rh 0.00 -3.78 4.28; Al -4.46 -1.91 3.15; Rh 0.00 -1.99 -5.62; Rh -2.97 -1.02 5.24; Rh 2.98 -1.02 5.24; Al -4.46 0.88 4.28; Al -4.47 3.65 -2.75; Rh 0.00 1.81 6.17; Al -1.49 2.73 -5.63; Al 1.49 2.73 -5.63; Rh -2.98 -3.77 4.28; Rh 2.98 -3.77 4.28; Al 4.47 4.65 -0.08; Al -4.47 -0.11 -4.66; Al -4.47 -2.90 -3.74; Rh 0.00 4.62 -4.64; Al -1.49 3.69 5.20; Al 1.49 3.69 5.20; Rh 0.00 0.83 -6.54; Rh -2.97 -1.99 -5.63; Rh 2.98 -1.99 -5.63; Al -4.46 4.68 2.53; Al -1.49 -2.88 6.17; Al 1.49 -2.88 6.17; Rh -2.97 1.81 6.17; Rh 2.98 1.81 6.17; Rh -2.98 4.61 -4.65; Rh 2.98 4.61 -4.65; Rh -2.98 0.83 -6.54; Rh 2.98 0.83 -6.54; Al -1.49 -0.09 7.09; Al 1.49 -0.09 7.09; Al -4.47 2.74 -5.64; Al -1.49 -1.04 -7.53; Al 1.49 -1.04 -7.53; Al -1.49 -3.90 -6.55; Al 1.49 -3.90 -6.55; Al -4.46 3.69 5.20; Al -4.46 -2.87 6.17; Rh 0.00 -1.98 8.07; Rh 0.00 3.67 -7.47; Al -4.47 -0.09 7.09; Rh 0.00 4.63 7.08; Al -1.49 2.74 8.06; Al 1.49 2.74 8.06; Al -1.49 1.76 -8.44; Al 1.49 1.76 -8.44; Al -4.47 -1.04 -7.53; Rh -2.98 -1.98 8.07; Rh 2.98 -1.98 8.07; Al -4.47 -3.90 -6.55; Rh -2.98 3.67 -7.48; Rh 2.98 3.67 -7.48; Rh 0.00 -3.00 -8.44; Rh -2.98 4.63 7.08; Rh 2.98 4.63 7.08; Rh 0.00 0.84 8.97; Rh 0.00 -0.14 -9.42; Rh -2.98 -3.00 -8.44; Rh 2.98 -2.99 -8.44; Rh -2.98 0.84 8.97; Rh 2.98 0.84 8.97; Al -4.47 2.74 8.06; Al -4.47 1.76 -8.44; Rh -2.98 -0.14 -9.42; Rh 2.98 -0.14 -9.42; Al -1.49 -3.89 8.98; Al 1.49 -3.89 8.98; Al -1.49 -1.03 9.96; Al 1.49 -1.03 9.96; Al -1.49 -2.03 -10.20; Al 1.49 -2.03 -10.20; Rh 0.00 2.65 -10.20; Rh 0.00 3.68 9.91; Al -1.49 4.56 -9.56; Al 1.49 4.56 -9.56; Al -4.47 -3.89 8.98; Rh -2.98 2.65 -10.20; Rh 2.98 2.65 -10.20; Al -4.47 -1.03 9.96; Rh -2.98 3.68 9.91; Rh 2.98 3.68 9.91; Al -1.49 1.77 10.87; Al 1.49 1.77 10.87; Rh 0.00 -2.99 10.87; Al -4.47 -2.03 -10.20; Al -4.47 4.56 -9.56; Al -1.49 0.82 -11.50; Al 1.49 0.82 -11.50; Rh -2.98 -2.99 10.87; Rh 2.98 -2.99 10.87; Rh 0.00 -0.13 11.85; Al -4.47 1.77 10.87; Rh 0.00 -3.74 -11.50; Rh -2.98 -0.13 11.85; Rh 2.98 -0.13 11.85; Al -4.47 0.82 -11.50; Rh -2.98 -3.74 -11.50; Rh 2.98 -3.74 -11.50; Al -1.49 -2.03 12.63; Al 1.49 -2.03 12.63; Rh 0.00 2.65 12.64; Al -1.49 4.56 11.99; Al 1.49 4.56 11.99; Rh -2.98 2.65 12.64; Rh 2.98 2.65 12.64; Al -4.47 -2.03 12.63; Al -4.47 4.56 11.99"}, "run_times": ["relaxations with the learned potential PET-MAD, which propose the guest's sites, 3 runs (128 to 156 atoms): 74 to 161 s each on 16 vCPUs (AMD EPYC).", "r²SCAN relaxation, 8 runs (128 to 156 atoms): 104 to 315 s each on 8 vCPUs (AMD EPYC, AMD EPYC 9755, Intel Xeon).", "r²SCAN single point, with a search for lower electronic states, in the DFT code (128 atoms): 32 s on one H100.", "r²SCAN single point, with a search for lower electronic states, in the DFT code, 7 runs (128 to 156 atoms): 691 to 1,532 s each on 16 vCPUs (AMD EPYC, Intel Xeon).", "PBEsol stresses of the perfect crystal, for its lattice, in the DFT code (2 atoms): 10 s on 16 vCPUs (AMD EPYC).", "PBEsol single point, with a search for lower electronic states, in the DFT code, 3 runs (128 to 156 atoms): 174 to 389 s each on 16 vCPUs (AMD EPYC, Intel Xeon).", "PBEsol single point, with a search for lower electronic states, in the DFT code (128 atoms): 21 s on one H100.", "RPBE stresses of the perfect crystal, for its lattice, in the DFT code (2 atoms): 8 s on 16 vCPUs (AMD EPYC).", "RPBE single point, with a search for lower electronic states, in the DFT code, 3 runs (128 to 156 atoms): 98 to 554 s each on 16 vCPUs (AMD EPYC, Intel Xeon).", "RPBE single point, with a search for lower electronic states, in the DFT code, 3 runs (128 to 156 atoms): 17 to 36 s each on one H200.", "PBEsol single point, with a search for lower electronic states, in the DFT code, 2 runs (156 atoms): 23 to 37 s each on one H200.", "r²SCAN relaxation (156 atoms): 18 s on one H200.", "r²SCAN relaxation, 2 runs (156 atoms): 250 to 335 s each on 16 vCPUs (AMD EPYC).", "r²SCAN single point, with a search for lower electronic states, in the DFT code (156 atoms): 58 s on one H200."]}